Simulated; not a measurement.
{"formula": "CaMg2Zn", "space_group": "P4/nmm", "property": "relaxed structure and formation energy", "method": {"name": "r²SCAN", "program": "dft", "known_error": "On alloys and other crystals with few anions or none in our tests, it missed measured formation enthalpies by 0.05 eV per atom and volumes by 1.5% on average. Its competing phases and elements may have used any of our builds. Put on one zero, their energies agreed within 0.13 meV per atom in nine of ten, but about one magnetic run in fifty ended in another state."}, "notes": ["A learned potential took the relaxation's first steps, and DFT finished it. No distortion of lower symmetry was looked for, except any that an order of spins or orbitals brings, so the crystal may be unstable against one.", "The hull is built from a list of measured and predicted phases of these elements, in the same method. Most of those were relaxed by a learned potential and then loosely by DFT, which in a few left the potential's cell as it was.", "The states at the Fermi level are averaged over about 0.1 eV.", "A label such as Mg1 counts that element's sites, in the structure's order.", "The formation energy is relative to fcc Ca, hcp Mg and hcp Zn."], "values": {"formation_energy_eV_per_atom": -0.136, "energy_above_hull_meV_per_atom": 39, "cohesive_energy_eV_per_atom": 1.88, "band_gap_eV": 0.0, "states_at_fermi_level_per_eV_per_atom": 0.48, "unenhanced_sommerfeld_coefficient_mJ_per_K2_per_mol_of_atoms": 1.13, "density_g_per_cm3": 2.62, "volume_Å3_per_atom": 24.44, "magnetic_order": "none", "dimensions_of_bonding": 3, "is_polar": false, "nearest_neighbours_Å": {"Mg–Zn": 2.85, "Ca–Zn": 3.09}, "neighbours": {"Ca": "4 Zn at 3.09 Å and 9 Mg (4 at 3.52, 1 at 3.54 and 4 at 3.57 Å)", "Mg1": "4 Zn at 2.85 Å, 4 Mg at 2.94 Å and 4 Ca at 3.57 Å [distorted cuboctahedron]", "Mg2": "1 Zn at 2.89 Å, 4 Mg at 3.35 Å and 5 Ca (4 at 3.52 and 1 at 3.54 Å)", "Zn": "5 Mg (4 at 2.85 and 1 at 2.89 Å) and 4 Ca at 3.09 Å"}, "lowest_mixture_of_other_formulas": [{"formula": "CaMg2", "space_group": "P6_3/mmc", "share_of_atoms": 0.6, "formation_energy_eV_per_atom": -0.131, "structure_is_from": "the Materials Project"}, {"formula": "CaMgZn5", "space_group": "Pnma", "share_of_atoms": 0.35, "formation_energy_eV_per_atom": -0.263, "structure_is_from": "Alexandria"}, {"formula": "Mg", "share_of_atoms": 0.05}], "energy_above_that_mixture_meV_per_atom": 35}, "structure": {"origin_choice": 2, "cell": {"a": 4.163, "c": 11.279}, "sites": [["Ca", "2c", 0.25, 0.25, 0.2572], ["Mg", "2a", 0.75, 0.25, 0], ["Mg", "2c", 0.25, 0.25, 0.5713], ["Zn", "2c", 0.25, 0.25, 0.8273]], "relaxed_in": "r²SCAN", "before_relaxation": {"source": "a calculated one from the Alexandria database", "space_group": "P4/nmm", "origin_choice": 2, "cell": {"a": 4.192, "c": 11.305}, "sites": [["Ca", "2c", 0.25, 0.25, 0.2589], ["Mg", "2a", 0.75, 0.25, 0], ["Mg", "2c", 0.25, 0.25, 0.5706], ["Zn", "2c", 0.25, 0.25, 0.8261]]}}, "notes_on_the_results": {"notes": ["The crystal lies 39 meV per atom above another structure of this formula, one from OQMD in space group Cmcm. That structure has a formation energy of −0.175 eV per atom and 24.2 Å³ per atom, and is listed with 8 atoms in its primitive cell. On its own mesh of k-points, that structure's gap is zero in r²SCAN.", "No moments survive from a start with parallel spins."]}, "run_times": {"relaxation_and_ground_state": ["The learned potential PET-MAD, first guess at the structure, which DFT may not use (8 atoms): 12 s on 4 vCPUs (AMD EPYC).", "r²SCAN single point, 4 runs (8 atoms): from 7 s (196 k-points, light settings) to 13 s (50 k-points, spin-polarised) on 4 vCPUs (AMD EPYC), summing to 42 s.", "r²SCAN relaxation (8 atoms, 196 k-points, 4 steps): 13 s on 4 vCPUs (AMD EPYC).", "r²SCAN relaxation (8 atoms, 432 k-points, 4 steps): 7 s on 16 vCPUs (AMD EPYC).", "r²SCAN single point with band energies (8 atoms, 256 k-points, bands at 121 k-points): 15 s on 4 vCPUs (AMD EPYC).", "Together these used 7.3 vCPU-minutes."]}}